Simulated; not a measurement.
{"step": "CH3CH2OH* → CH3CHOH* + H*", "covered_by": "CH2CHCH2*, 3 in the cell, or 3.0 a nm²", "face": "Rh(111)", "about": "Part of a network of reactions for the thermal atomic layer deposition of Rh on itself. The slab was cut from the crystal at rev-vdW-DF2's lattice (a = 3.811 Å), and is 6.6 Å thick, with its lowest 50% of atoms held. In rev-vdW-DF2's tests of this slab with Cl, CO and an adatom, a finer k-mesh than the energies' moved an energy of adsorption by up to 0.01 eV (0.6%), a wider cell (where the site was the same) by 0.04 eV (2.1%), and more held layers by 0.06 eV (3.0%), where the percentages are of those energies' mean size. The clean slab has no moment in rev-vdW-DF2, but r²SCAN+rVV10 has a magnetic state that is 3 meV an atom lower, which isn't used.", "method": "Plane-wave PAW DFT in our DFT code. rev-vdW-DF2 made the structures and vibrations, from starts that learned potentials proposed, and r²SCAN+rVV10, optB88-vdW and RPBE are single points on those structures. optB88-vdW is close kin to rev-vdW-DF2, so their agreement shows little. RPBE has no dispersion, so it binds large fragments too weakly, to the slab and to each other. A star marks what is adsorbed. Energies are electronic, with no zero-point energy unless they say so. PET-MAD ran with D3 dispersion. The slab is Rh64, with its lowest 32 atoms held, in a cell of 1.01 nm² by 25 Å, with a dipole correction. Its k-mesh is 2×2 shifted for structures and 3×3 shifted for energies, which are extrapolated from a Gaussian smearing of 0.2 eV. Each energy had a search for lower electronic states. rev-vdW-DF2's also tested for a magnet, and the other methods have spin only where it found one. In a bond or a structure the slab's atoms are marked (s) and the layer's (l), and z is from the slab's highest atom under the layer alone. Atoms count as bonded within 1.22 times the sum of their covalent radii plus 0.1 Å, and hollows of different stacking aren't told apart. Wavenumbers are with the slab held still, so by the reduced mass the stretch of a bond to one of its atoms is too low, by up to about half where that atom is much the lighter. The layer is held still too, so the stretch of a heavy atom's bond to one of its light atoms can be several times too low. The layer's copies are spectators, and whatever the equation names is added to them. Every structure has that same count, which stay whole on the slab but are arranged anew, and its energy is taken against the layer alone, as its own search arranged it, which needn't be the lowest way. What is added can squeeze the spectators into the rest of a small cell, which can cost more than on a wide face at this coverage. Only a metal atom that is added, bare or in a complex, may bond to spectators, and not if one of its ligands is their like. Any other bond to one counts as another species, and so as another step. Whether such a layer would form, or last at a process's temperature, isn't tested here. Each reactant and product is at its lowest found, in a cell of its own with the whole layer.", "the_layer_alone_in_rev-vdW-DF2": {"copies_by_their_bonds": {"C to 1 Rh (×3)": 3}}, "search": "The learned potential PET-MAD began 18 scans and 40 guesses with the bonds half made, tried tops in 112 further arrangements of the spectators, and refined the lowest. DFT tried 3 of its lowest paths, and a lower one may exist. Moves between sites, of the spectators too, are taken to be faster than the step.", "known_errors": ["Against 15 barriers of small molecules on Ru, Rh, Ir and NiAl, derived from measurements (three are those of functionals that match molecular beams, one of them RPBE), the mean absolute error was 0.41 eV (46% of the mean size) in rev-vdW-DF2, 0.50 (55%) in r²SCAN+rVV10, 0.35 (39%) in optB88-vdW and 0.16 (18%) in RPBE. On average rev-vdW-DF2 put the 7 from the gas 0.56 eV (77%) too low, the 5 splittings on the surface 0.29 eV (31%) too low and the 3 recombinations 0.28 eV (22%) too high. In rev-vdW-DF2, 29 differences between them of over 0.2 eV (0.87 on average) were 58% off, and 86% had the right sign. So rev-vdW-DF2 missed our pass mark (0.2 eV and 25%, with differences under 50% off and 85% right in sign). RPBE met it. Trends between faces are barely tested. No measured case had a halogen, a precursor or a large ligand, or was on Mo or a silicide.", "That check is of clean faces. Among spectators only two values were checked, water's binding among O on Ru and CO's barrier to burning among O on Rh (with 0.44 of a layer, against the measured 0.5), and the mean absolute error was 0.18 eV (20% of the mean size) in rev-vdW-DF2, 0.33 (37%) in r²SCAN+rVV10, 0.18 (21%) in optB88-vdW and 0.27 (30%) in RPBE. These are too few for a pass.", "A lower arrangement may exist. A fragment that is no step's reactant has seldom had such a start.", "Of 161 random states and tops on covered faces, a search twice as long from another seed found one lower by over 0.1 eV for 29 (18%), by 1.12 eV at most, and only a higher one for 25. It found one for 1 of the 2 that had none.", "In 14 random cases with no spin in the narrower cells, VASP's r²SCAN+rVV10 gave the saddles' heights over their two ends within 0.008 eV of this program's on average (1.0% of their mean size), and 0.04 eV at worst."], "outcome": "The top is a saddle that was converged on DFT's forces, with a negative curvature along its mode. DFT relaxations from its two sides gave the structures before and after it. Those could stop at 0.05 eV/Å, so either may be a shelf and no true minimum.", "top_above_the_reactants_eV": {"covered": {"rev-vdW-DF2": 0.71, "r²SCAN+rVV10": 0.67, "optB88-vdW": 0.83, "RPBE": 1.09, "range": "0.42 eV, 51% of their mean size (0.16 eV without RPBE)"}, "clean": {"rev-vdW-DF2": 0.68, "r²SCAN+rVV10": 0.71, "optB88-vdW": 0.77, "RPBE": 0.73}}, "top_above_the_free_molecule_eV": {"covered": {"rev-vdW-DF2": 0.11, "r²SCAN+rVV10": -0.06, "optB88-vdW": 0.13, "RPBE": 1.42, "range": "1.48 eV, 344% of their mean size (0.19 eV without RPBE)", "signs": "differ"}, "clean": {"rev-vdW-DF2": -0.08, "r²SCAN+rVV10": -0.24, "optB88-vdW": -0.04, "RPBE": 0.78}}, "top_above_the_products_eV": {"covered": {"rev-vdW-DF2": 0.54, "r²SCAN+rVV10": 0.61, "optB88-vdW": 0.56, "RPBE": 0.47, "range": "0.14 eV, 26% of their mean size (0.07 eV without RPBE)"}, "clean": {"rev-vdW-DF2": 0.81, "r²SCAN+rVV10": 0.94, "optB88-vdW": 0.81, "RPBE": 0.61}}, "reaction_energy_eV": {"covered": {"rev-vdW-DF2": 0.17, "r²SCAN+rVV10": 0.06, "optB88-vdW": 0.27, "RPBE": 0.62, "range": "0.56 eV, 200% of their mean size (0.21 eV without RPBE)", "signs": "agree"}, "clean": {"rev-vdW-DF2": -0.14, "r²SCAN+rVV10": -0.23, "optB88-vdW": -0.05, "RPBE": 0.11}}, "rise_of_the_top_from_the_clean_face_eV": {"rev-vdW-DF2": 0.19, "r²SCAN+rVV10": 0.18, "optB88-vdW": 0.17, "RPBE": 0.64, "range": "0.47 eV, 159% of their mean size (0.02 eV without RPBE)", "signs": "agree"}, "rates": {"about": "By transition-state theory, at kT/h over the highest in free energy of the top and the two sides, with no tunnelling, diffusion or count of equivalent paths. Where two fragments meet, a constant is per site, and is to be multiplied by both coverages. The adsorbate's atoms vibrate harmonically on a rigid slab, with imaginary modes and those under 50 cm⁻¹ raised to that, which understates the entropy of what is loosely bound. They leave out the layer's own vibrations and the entropy of its arrangements.", "°C": [200, 300, 400], "forward": {"rev-vdW-DF2_zero_point_change_to_the_top_eV": -0.16, "rev-vdW-DF2_prefactor_over_the_top_at_300_°C_per_s": "2.9e+11", "log10_rate_constant_per_s": {"rev-vdW-DF2": [5.5, 6.6, 7.4], "r²SCAN+rVV10": [6.0, 7.0, 7.7], "optB88-vdW": [4.3, 5.6, 6.5], "RPBE": [1.5, 3.3, 4.5], "range": [4.5, 3.7, 3.2], "range_without_RPBE": [1.7, 1.4, 1.2]}}, "backward": {"rev-vdW-DF2_zero_point_change_to_the_top_eV": 0.0, "rev-vdW-DF2_prefactor_over_the_top_at_300_°C_per_s": "7.1e+12", "log10_rate_constant_per_s": {"rev-vdW-DF2": [7.1, 8.1, 8.8], "r²SCAN+rVV10": [6.3, 7.5, 8.3], "optB88-vdW": [6.9, 7.9, 8.7], "RPBE": [7.8, 8.7, 9.4], "range": [1.5, 1.2, 1.1], "range_without_RPBE": [0.8, 0.6, 0.5]}}, "from_the_gas": {"about": "Of an ideal gas that is trapped at every collision, and then either leaves or takes this step, on 15 sites a nm². It assumes a free way to where the path begins, which may be a ready hole in the layer, so the real chance may be orders of magnitude lower.", "collisions_per_site_and_s_at_10_Pa": [12000.0, 11000.0, 10000.0], "log10_chance_per_collision_if_the_way_in_is_free": {"rev-vdW-DF2": [-4.1, -4.0, -3.9], "r²SCAN+rVV10": [-2.3, -2.5, -2.7], "optB88-vdW": [-4.3, -4.2, -4.0], "RPBE": [-18.0, -15.5, -13.7], "range": [15.7, 13.0, 11.0], "range_without_RPBE": [2.0, 1.7, 1.3]}}}, "in_rev-vdW-DF2": {"apart": {"CH3CH2OH*": "no bond to the slab", "CH3CHOH*": "C to 1 Rh", "H*": "H to 3 Rh"}, "along_the_path": {"before": {"eV_against_the_top_on_the_structures_mesh": -0.67, "parting_C5–H7_Å": 1.12, "bonded": "no bond to the slab"}, "top": {"eV_against_the_top_on_the_structures_mesh": 0.0, "parting_C5–H7_Å": 1.57, "bonded": "C to 1 Rh; H to 1 Rh"}, "after": {"eV_against_the_top_on_the_structures_mesh": -0.47, "parting_C5–H7_Å": 2.47, "bonded": "C to 1 Rh; H to 3 Rh"}}, "at_the_top": {"bonds_to_the_slab_Å": {"C5–Rh(s)": [2.34], "H7–Rh(s)": [1.66]}, "own_bonds_Å": {"C1–H2": 1.1, "C1–H3": 1.1, "C1–H4": 1.1, "C1–C5": 1.51, "C5–H6": 1.1, "C5–O8": 1.39, "O8–H9": 1.0}, "bader_charge_e": -0.03, "bader_charges_e": {"C1": 0.04, "H2": 0.0, "H3": 0.01, "H4": 0.02, "C5": 0.43, "H6": 0.05, "H7": -0.02, "O8": -1.07, "H9": 0.51}, "work_function_eV": {"the_layer_alone": 4.13, "with_it": 4.15}, "wavenumbers_cm-1": "827i 73 96 125 184 208 262 379 440 484 558 838 902 1001 1051 1129 1232 1326 1353 1418 1433 1703 2935 2939 2998 3032 3141", "to_the_nearest_spectators_Å": ["H2–H(l) 2.03", "H3–H(l) 2.20", "H2–H(l) 2.24"], "structure_Å": "C1 0.00 0.00 3.29; H2 -0.07 1.07 3.04; H3 -1.02 -0.42 3.34; H4 0.46 -0.10 4.28; C5 0.83 -0.75 2.27; H6 1.88 -0.40 2.24; H7 -0.22 -0.46 1.15; O8 0.72 -2.11 2.53; H9 1.28 -2.59 1.85; Rh(s) 0.94 -0.41 -0.04; H(l) 1.61 2.03 2.42; H(l) -2.92 -0.25 2.25; H(l) -2.09 1.74 2.32"}}, "notes": ["CH3CH2OH* is bound differently on the clean face (O to 1 Rh), so the two faces' values are of unlike states.", "In RPBE the reactant lies above the free molecule at this structure, so barriers and rates from that state mean little there."], "doubts": ["The barrier to getting through the layer from the gas has no estimate here, and may be what limits this step."], "run_times": ["a search for a fragment's layers with the learned potential PET-MAD (136 atoms): 3,012 s on 16 vCPUs (AMD EPYC).", "anneals by molecular dynamics, and relaxations with a learned potential, and not DFT (88 atoms): 107 s on one shared H100.", "relaxations with a learned potential, and not DFT (88 atoms): 1 s on one shared H100.", "rev-vdW-DF2 relaxation of a slab in our DFT code, 5 runs (88 atoms): 83 to 105 s each on 16 vCPUs (AMD EPYC, Intel Xeon).", "rev-vdW-DF2 single point on a slab in our DFT code, with a search for lower electronic states, 3 runs (88 to 97 atoms): 38 to 1,019 s each on 16 vCPUs (AMD EPYC, Intel Xeon).", "a search for a fragment's poses with the learned potential PET-MAD (73 atoms): 533 s on 16 vCPUs (AMD EPYC).", "a search for a step's saddles with the learned potential PET-MAD, 2 runs (73 to 97 atoms): 843 to 1,728 s each on 16 vCPUs (AMD EPYC).", "a search for a fragment's poses among spectators with the learned potential PET-MAD (97 atoms): 300 s on 16 vCPUs (AMD EPYC).", "rev-vdW-DF2 search for a saddle and its ends in our DFT code, with the learned potential PET-MAD choosing the steps (97 atoms): 1,317 s on 16 vCPUs (AMD EPYC).", "r²SCAN+rVV10 single point on a slab in our DFT code, with a search for lower electronic states, 2 runs (88 to 97 atoms): 129 to 190 s each on 16 vCPUs (AMD EPYC, Intel Xeon).", "optB88-vdW single point on a slab in our DFT code, with a search for lower electronic states, 2 runs (88 to 97 atoms): 55 to 77 s each on 16 vCPUs (AMD EPYC, Intel Xeon).", "RPBE single point on a slab in our DFT code, with a search for lower electronic states, 2 runs (88 to 97 atoms): 44 to 61 s each on 16 vCPUs (AMD EPYC).", "rev-vdW-DF2 force constants of an adsorbate by finite differences in our DFT code, 2 runs (97 atoms): 472 to 671 s each on 16 vCPUs (Intel Xeon)."]}